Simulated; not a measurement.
{"formula": "ZnAs", "space_group": "P-1", "property": "Bader charges", "method": {"name": "r²SCAN, with Bader's analysis of the density", "program": "our DFT code", "known_error": "In our tests on over 100 crystals, our DFT code's and VASP's mean charges of an element differed by 0.01 e in the median, and by about 0.3 e at most, in perchlorates, where our DFT code's match a calculation with all the electrons."}, "notes": ["A Bader charge is not an oxidation state: in a salt it's usually smaller, and in an alloy it also counts how the atoms share the space.", "Our own script averages the atoms' charges, and gives any maximum of the density on a bond between two like atoms of a non-metal or metalloid to those atoms.", "Electrons between the atoms, as in an electride, count as an atom's unless the density has a maximum there."], "values": {"mean_charges_e": {"Zn": 0.55, "As": -0.55}, "mean_basin_volumes_Å3": {"Zn": 15.8, "As": 25.8}}, "structure": {"cell": {"a": 4.184, "b": 4.19, "c": 5.823, "alpha": 107.08, "beta": 91.12, "gamma": 119.58}, "sites": [["Zn", "2i", 0.2217, 0.0644, 0.2072], ["As", "2i", 0.0949, 0.5572, 0.72]], "relaxed_in": "r²SCAN", "starting_structure": "a calculated one from the Alexandria database"}, "ground_state": {"method": "r²SCAN", "program": "our DFT code", "energy_above_hull_meV_per_atom": 46, "magnetic_order": "none"}, "notes_on_the_results": {"notes": ["The remaining notes are on the crystal's structure and ground state.", "Another structure of this formula, a measured one (COD 4340532) in space group Pbca, lies 22 meV per atom below the crystal."]}, "run_times": {"this_property": ["Our DFT code, r²SCAN single point with Bader charges (4 atoms, 2,560 k-points): 25 s on 16 vCPUs (AMD EPYC)."]}}